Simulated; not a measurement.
{"formula": "YbAgSi", "space_group": "P-62m", "property": "surface energy and work function", "of": {"face": "(1 0 -1 0)", "terminations": ["half a plane of Ag, with Si at 0.53 Å beneath it as cut", "half a plane of Ag, with YbAgSi at 1.49 Å beneath it as cut"]}, "method": {"name": "r²SCAN on a slab", "program": "dft", "known_error": "In our r²SCAN tests on four faces of Fe and Ni, work functions were 0.25 to 1.0 eV too low, and Fe's mean surface energy matched measurement; other magnets' are untested."}, "notes": ["The slab was started in the crystal's magnetic order, and no other was tried at the face.", "Its f electrons can settle in other orbitals than the crystal's, which isn't checked directly. In our tests that moved a metal's surface energy by about 0.1 J/m², and made an oxide's far too high.", "The surface stress is rough: in our test on one face of a metal, it went from 0.8 to 1.9 N/m with the mesh and the thickness.", "The moments are sizes, for each element's outermost atoms, however deep those lie. Each is within a sphere whose radius is about 0.4 of its atom's shortest bond, so a change in that bond at the face changes the value by that alone.", "The cut leaves half of one plane on each side, and a face that ends in a whole plane can have very different values.", "The cut breaks 17.0 Yb–Ag (3.13 to 3.32 Å), 10.2 Ag–Si (2.68 to 2.72 Å), 10.2 Yb–Si (2.95 to 2.97 Å), 6.8 Yb–Yb (3.61 Å) and 3.4 Ag–Ag (2.98 Å) bonds per nm², for the two new faces together.", "The slab's two sides differ, so its energy and stress are their means, and any pair of numbers is in the order of the terminations.", "The slab is bare and stoichiometric. A learned potential (PET-OMat) chose its cut and starting positions, from which r²SCAN relaxed it, with its middle held. A reconstruction may have been missed, and no other thickness was tried.", "The values leave out spin–orbit coupling.", "The remaining notes are on the crystal's structure and ground state.", "A real form can lie above another if it is made at high pressure or temperature. DFT can also misrank two forms, as r²SCAN puts rutile above anatase, and hcp Co above bcc.", "r²SCAN binds trivalent Yb too weakly, by about 0.6 eV for each Yb atom beyond its usual error, and divalent YbCl₂ by 0.4, in our tests against measurement. It also puts Yb's filled 4f levels too high, which narrows the gap of a compound of divalent Yb or closes it."], "caution": "The crystal's structure or ground state is in some doubt; see the notes after the results.", "structure": {"cell": {"a": 6.981, "c": 4.219}, "sites": [["Yb", "3f", 0.4232, 0, 0], ["Ag", "3g", 0.7538, 0, 0.5], ["Si", "1a", 0, 0, 0], ["Si", "2d", "1/3", "2/3", 0.5]], "relaxed_in": "r²SCAN", "starting_structure": "a measured one from the Crystallography Open Database", "slab": {"atoms": 36, "thickness_A": 12.1, "surface_cell": {"a": 6.98, "b": 8.44, "gamma": 90.0}}}, "values": {"mean_surface_energy_J_per_m2": 1.3, "work_function_eV": [4.09, 3.88], "mean_tensile_surface_stress_averaged_over_directions_N_per_m": 0.4, "outer_atoms_move_out_from_slab_middle_A": [{"Ag": -0.21}, {"Ag": -0.26}], "moment_within_spheres_of_topmost_atoms_μB": [{"Yb": 0.02}, {"Yb": 0.21}], "their_moment_within_spheres_in_the_crystal_μB": [{"Yb": 0.4}, {"Yb": 0.4}]}, "ground_state": {"method": "r²SCAN", "program": "dft", "energy_above_hull_meV_per_atom": 19, "magnetic_order": "ferromagnetic", "kind_of_order_is_decided_in_this_method": false}, "notes_on_the_results": {"notes": ["Another cut of this face gives 1.32 J/m², as the mean of its two sides.", "Another cut of this face gives 1.41 J/m².", "The remaining notes are on the crystal's structure and ground state.", "Another structure of this formula, one built by analogy with a form of YbAgSn, in space group P-6m2, lies 16 meV per atom below the crystal.", "The magnetic order is undecided, since the lowest states are too close to rank with confidence. DFT often gives a metal weak moments that the real one lacks, so this one's may not be real.", "Spin–orbit coupling takes the ground state's density of states at the Fermi level from 1.74 to 2.17 per eV per atom. So large a change may come from a sharp peak, and is then unreliable.", "Spin–orbit coupling takes the ground state's largest spin moment from 0.40 to 0.25 μB."]}, "run_times": {"this_property": ["The learned potential PET-OMat, first guess at the structure, which DFT may not use (9 atoms): 10 s on 4 vCPUs (AMD EPYC).", "The learned potential PET-OMat, screening and relaxations of candidate slabs, 3 runs (at most 96 atoms): from 25 s (1 face) to 2.3 min (11 faces) on 16 vCPUs (AMD EPYC), summing to 3.4 min.", "r²SCAN relaxation in a fixed cell, 5 runs (spin-polarised, cell with vacuum, 5 steps): from 73 s (27 atoms, 36 k-points) to 5.6 min (36 atoms, 30 k-points) on 16 vCPUs (AMD EPYC), summing to 16 min.", "r²SCAN single point, 9 runs (spin-polarised): from 22 s (9 atoms, 1,024 k-points) to 6.0 min (36 atoms, 56 k-points, cell with vacuum) on 16 vCPUs, summing to 23 min.", "Together these used 11 vCPU-hours.", "These runs were for 5 cuts of its faces together."]}}